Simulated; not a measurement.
{"formula": "CuCd3Cl8", "space_group": "C2/m", "property": "magnetic ground state among collinear orders", "method": {"name": "r²SCAN+U+rVV10 (U = 3 eV on Cu)", "program": "dft", "known_error": "It can choose the wrong order, or give one to a crystal that really has none, and on three antiferromagnets of divalent Cu in our tests, r²SCAN with a U made the strongest coupling 1.3 to 1.9 times the measured one. Its competing phases and elements may have used any of our builds. Put on one zero, their energies agreed within 0.13 meV per atom in nine of ten, but about one magnetic run in fifty ended in another state."}, "notes": ["The moments are spins alone, and a site's is that within a sphere whose radius is about 0.4 of its atom's shortest bond.", "A label such as Cl1 counts that element's sites, in the structure's order.", "In our tests on five chlorides and bromides, the gap in r²SCAN with a U was up to 1.5 eV too narrow."], "caution": "Some of these results are doubtful; see the notes after them.", "structure": {"cell": {"a": 12.898, "b": 7.591, "c": 7.317, "beta": 127.51}, "sites": [["Cu", "2a", 0, 0, 0], ["Cd", "2b", 0, 0.5, 0], ["Cd", "4e", 0.25, 0.25, 0], ["Cl", "4i", 0.2239, 0, 0.2321], ["Cl", "4i", 0.2448, 0, 0.7505], ["Cl", "8j", -0.0026, 0.2442, 0.7551]], "relaxed_in": "r²SCAN+U+rVV10 (U = 3 eV on Cu)", "starting_structure": "a calculated one from the Alexandria database"}, "values": {"magnetic_order": "antiferromagnetic", "kind_of_order_is_decided_in_this_method": true, "net_moment_μB_per_formula_unit": 0.0, "site_moments_μB": {"Cu": [0.63, -0.63], "Cl1": [0.08, -0.08], "Cl3": [0.03, -0.03]}, "list_of_orders": [{"order": "the ground state's order (spins opposed in all of the Cu–Cu pairs at 7.22 Å and none at 7.32 Å)", "energy_meV_per_magnetic_atom": -3.2}, {"order": "spins opposed in half of the Cu–Cu pairs at 7.22 Å and all at 7.32 Å", "energy_meV_per_magnetic_atom": -2.5}, {"order": "spins opposed in all of the Cu–Cu pairs at 7.22 Å and all at 7.32 Å", "energy_meV_per_magnetic_atom": -2.3}, {"order": "spins opposed in half of the Cu–Cu pairs at 7.22 Å and none at 7.32 Å", "energy_meV_per_magnetic_atom": -2.0}, {"order": "parallel spins", "energy_meV_per_magnetic_atom": 0}]}, "ground_state": {"method": "r²SCAN+U+rVV10", "program": "dft", "energy_above_hull_meV_per_atom": 28}, "notes_on_the_results": {"notes": ["By their coarse meshes of k-points, the list's energies can be several meV off.", "Spins are opposed in all of the Cu–Cu pairs at 7.22 Å and in none at 7.32 Å. The spins form alternating (100) layers, 5.1 Å apart. With its spins parallel, the net moment is 1.00 μB per formula unit, which counts the spin outside the spheres too.", "This is the lowest state found from 11 collinear starts. The list's distances and energies, per Cu, are from rougher runs with fewer k-points, on the structure relaxed from parallel spins. With the full k-points, and relaxed only where that promised a gain, this state lies 3.2 meV per Cu below parallel spins. Relaxing this order promised next to no gain, so its structure is the one to which the parallel start relaxed. The list leaves out further states, from −1.9 up.", "The electrons with a U may settle in several states, and this is the lowest that a search found in this cell."]}}